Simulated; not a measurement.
{"formula": "Sc2Si2O7", "space_group": "Fd-3m", "property": "core-level binding energy in X-ray photoemission", "of": {"line": "Si 2p3/2"}, "method": {"name": "HSE06 without the valence electrons' spin–orbit coupling, with a core electron taken out of one atom in a supercell of 88 atoms, and the valence electrons relaxed (ΔSCF)", "program": "dft", "known_error": "In our tests without moments, this calculation in HSE06 missed 25 measured lines of B to Ti by 0.45 eV on average, mostly on the low side."}, "notes": ["The hole leaves the supercell charged. The DFT code adds 0.54 eV for its periodic images, with the electrons' permittivity of 4.1 that it gives in r²SCAN.", "Counted from the valence band's top, an energy tells as much of that top as of the atom's charge, and a spectrum that is counted from the Fermi level would lie higher.", "The energies are the calculation's own, with no measured line to set their scale. In the supercell, the DFT code's search for a lower state of the electrons was off. Satellites, vibrations and surfaces are left out.", "The remaining notes are on the crystal's structure and ground state.", "The measured crystal that matches it was made under high pressure, and may be only metastable at normal pressure.", "A real form can lie above another if it is made at high pressure or temperature. DFT can also misrank two forms, as r²SCAN puts rutile above anatase, and hcp Co above bcc.", "The gap in r²SCAN is typically 20 to 30% too narrow, by our tests."], "caution": "The crystal's structure or ground state is in some doubt; see the notes after the results.", "structure": {"origin_choice": 2, "cell": {"a": 9.286}, "sites": [["Sc", "16c", 0, 0, 0], ["Si", "16d", 0.5, 0.5, 0.5], ["O", "8a", 0.125, 0.125, 0.125], ["O", "48f", 0.4261, 0.125, 0.125]], "relaxed_in": "r²SCAN", "starting_structure": "a measured one from the Crystallography Open Database"}, "values": {"binding_energy_from_the_valence_band_top_eV": 98.92, "counted_from": "the valence band's top"}, "ground_state": {"method": "r²SCAN", "program": "dft", "energy_above_hull_meV_per_atom": 68, "magnetic_order": "none"}, "notes_on_the_results": {"notes": ["The same calculation in plain r²SCAN gives 101.45 eV. Part of that difference is the core's own, and alike in all of the element's crystals.", "The energies include +0.05 eV, by which a finer search of the k-points moves their zero in the ground state's own functional.", "The remaining notes are on the crystal's structure and ground state.", "The crystal lies 68 meV per atom above another structure of this formula, a measured one (COD 1528085) in space group C2/m."]}, "run_times": {"this_property": ["HSE06 single point (22 atoms, 16 k-points): 14 s on 16 vCPUs (AMD EPYC).", "r²SCAN DFPT permittivity and Born charges with their ground state (22 atoms, 4×4×4 k-mesh, further k-points of its own for the field's response): 10 s on 16 vCPUs (AMD EPYC).", "pydefect, image-charge correction: 2 s on 4 vCPUs (Intel Xeon).", "HSE06 ΔSCF core-level binding energy from a ground state and a spin-polarised core-hole run (88 atoms, 4 k-points): 6.5 min on 16 vCPUs (AMD EPYC).", "r²SCAN single point (22 atoms, 16 k-points): 5 s on 4 vCPUs (AMD EPYC).", "r²SCAN ΔSCF core-level binding energy from a ground state and a spin-polarised core-hole run (88 atoms, 4 k-points): 33 s on 16 vCPUs (AMD EPYC).", "Together these used 2.0 vCPU-hours."]}}